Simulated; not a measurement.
{"formula": "Cs2UOI5", "space_group": "I4mm", "property": "Bader charges", "method": {"name": "r²SCAN+U (U = 1 eV on uranium), with Bader's analysis of the density", "program": "our DFT code", "known_error": "In our tests on over 100 crystals, our DFT code's and VASP's mean charges of an element differed by 0.01 e in the median, and by about 0.3 e at most, in perchlorates, where our DFT code's match a calculation with all the electrons."}, "notes": ["Sites are numbered by element in the order of the structure's list, and are given only where an element's atoms differ by 0.05 e or more.", "A Bader charge is not an oxidation state: in a salt it's usually smaller, and in an alloy it also counts how the atoms share the space.", "Our own script averages the atoms' charges, and gives any maximum of the density on a bond between two like atoms of a non-metal or metalloid to those atoms.", "The values leave out spin–orbit coupling.", "The remaining notes are on the crystal's structure and ground state.", "The ground state's moments on uranium are the spins alone, without the orbital moments that spin–orbit coupling brings. The real moments on uranium, and their order, may be quite different, or they may vanish.", "In our tests on UO₂, CeO₂ and CeF₃, the gap in r²SCAN+U was about 1 to 3 eV too narrow (against the measured gaps in Chen and Kaltsoyannis, J. Phys. Chem. C 126, 11426, 2022; Lukens et al., Chemical Science, 2023; and Itoh et al., Journal of Luminescence, 2009).", "With spin–orbit coupling a gap in r²SCAN+U is usually too narrow, so it needn't be nearer the real one than the gap without.", "r²SCAN+U can choose the wrong magnetic order, or give one to a crystal that really has none."], "structure": {"cell": {"a": 8.645, "c": 11.22}, "sites": [["Cs", "4b", 0, 0.5, 0], ["U", "2a", 0, 0, 0.24], ["O", "2a", 0, 0, 0.0803], ["I", "2a", 0, 0, 0.5044], ["I", "8c", 0.2495, 0.2495, 0.2498]], "relaxed_in": "r²SCAN+U (U = 1 eV on uranium)", "starting_structure": "a calculated one from the Alexandria database"}, "values": {"mean_charges_e": {"Cs": 0.87, "U": 2.29, "O": -0.97, "I": -0.61}, "charges_of_unlike_sites_e": {"I1": -0.52, "I2": -0.63}, "mean_basin_volumes_Å3": {"Cs": 43.4, "U": 20.0, "O": 21.2, "I": 53.9}}, "ground_state": {"method": "r²SCAN+U", "program": "our DFT code", "energy_above_hull_meV_per_atom": 64, "magnetic_order": "antiferromagnetic"}, "notes_on_the_results": {"notes": ["The basins leave out 5% of the cell, where the density is under 0.001 electrons per bohr³.", "The remaining notes are on the crystal's structure and ground state.", "The spins lie 8.3 Å or more apart and hardly couple, so they would be paramagnetic at all but the lowest temperatures."]}, "run_times": {"this_property": ["Our DFT code, r²SCAN+U single point with Bader charges (18 atoms, 64 k-points, spin-polarised): 93 s on 16 vCPUs (Intel Xeon)."]}}